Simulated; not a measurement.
{"film": "amorphous In–Ga oxide (In:Ga = 3:1)", "defect": "an oxygen vacancy", "method": "Plane-wave PAW DFT in VASP 6.6.1, with the potentials In_d, Ga_d_GW, Zn, O and H, at 450 eV, in a periodic amorphous cell of about 72 metal atoms, made self-consistent at the one k-point (¼, ¼, ¼). Each run begins with a rough one in PBEsol, which in a charged cell gives a BRMIX warning, as it starts from neutral atoms. Every run is a single point at a structure that r²SCAN relaxed in our DFT code, in a cell that a learned potential had quenched. A defect's structure is a minimum from a search about one site. It needn't be the lowest there, nor its charge the stable one. The cell has one defect for about 100 O, and a uniform background cancels any charge. Its O are matched to the perfect film's by the least movement, which also names any vacant site, and a distance from the defect is from the nearest of that site and its H. r²SCAN and LAK are meta-GGAs, and HSE06 is a screened hybrid. A shift is a core electron's binding energy, as XPS sees it, less its element's mean in the perfect cell. An initial-state shift has no hole, and is that of the depth of r²SCAN's 1s level, for the metals too. A shift with the hole comes from the cost in total energy of taking an electron from one atom's O 1s, In 3d, Ga 2p or Zn 2p shell and out of the cell, while the valence electrons relax, without spin, and the atoms and the other core electrons are held. That cost less the 1s level's depth is set against its mean over eight O, or two atoms of that metal, drawn at random from the perfect cell, and the difference is added to the initial-state shift. A defect's cell is aligned with the perfect one on the levels of the half of the atoms that lie furthest from the defect. The atoms described are any hydroxyl's O, the nearest metal to any H on metal and, where electrons are trapped, the nearby metal or pair of metals whose spheres gain most s electrons in r²SCAN. Beside an H, those must also match the metals that hold the electrons in our DFT code. If that leaves no O or no metal, the most changed one is added, which is that within 4 Å whose 1s level the defect moves most, up or down. In, Ga and Zn count as bonded to O within 2.65, 2.35 and 2.5 Å, and to H within 2.45, 2.2 and 2.25, and H to O within 1.3.", "film's_making": "The film is modelled by 8 cubic, periodic and stoichiometric cells of 180 atoms, with no surface and no hydrogen of their own. A learned potential cooled each from a melt, at 10 K/ps from 1,900 to 700 K, at no pressure. r²SCAN relaxed the cells to zero pressure, though a cube keeps a shear stress of about 1 GPa, and aged them: it put a vacancy (neutral, and +2) or a proton at each O, or a hydride beside each metal atom, relaxed, undid that and relaxed again, and kept any form that was over 0.04 eV lower with no O–O or metal–metal bond. A wider search can still find lower ones. A sputtered or ALD film isn't made so, and its structure may differ.", "known_errors": "An initial-state shift can have the wrong sign beside a defect: in our first 450 or so defects, r²SCAN's hole added 0.4 to 1.0 eV at a hydroxyl, and took 0.3 to 1.0 eV from a metal with trapped electrons, 0.2 ± 0.1 from a hydride's metal and 0.1 ± 0.2 from an O beside a vacancy. Beside a charged defect that was alone, with no free carriers, the shifts would be roughly 0.2 eV higher for each positive charge and lower for each negative one, which can be 100% of them, and that isn't added. The few drawn atoms leave the zero of the shifts with a hole unsure by about 0.04 eV, or 8% of a shift of 0.5 eV. In five defects' cells, a cutoff of 600 eV or four k-points moved r²SCAN's shifts by at most 0.01 eV, or 2% of their mean size. Between gases, such shifts were within about 5% of those of PySCF with all electrons, though each metal had only two or three gases. No larger cell was tried, and no second code has repeated a film.", "lab_check": "Against hydroxyls' measured O 1s shifts in eight crystalline hydroxides and oxyhydroxides, r²SCAN's were 14% (0.16 eV) off on average, mostly too small, which passes our bar of 25%. LAK's and HSE06's were 12% off. In amorphous InGaZnO₄, ZnGa₂O₄ and ZnAl₂O₄, seven separations of O 1s from a metal's line, less the same in that metal's own oxide, were 92% (0.23 eV) off in r²SCAN, which misses that bar, though the sources themselves scatter by 0.1 to 0.3 eV. The shifts of metal–metal bonds in GaSe and InSe had the right sign and were 33% too small, but are too few for a test. No shift at a vacancy or a hydride was checked.", "series": "XPS shifts: oxygen vacancies in amorphous In–Ga oxide (In:Ga = 3:1)", "cell": {"name": "cell 2, site 74", "atoms_with_no_defect": "In54 Ga18 O108", "side_Å": 13.36, "film's_density_g/cm³": 6.51}, "charge": "+2", "metals_about_the_vacant_site_in_the_perfect_film": "In4", "atoms_within_4_Å_of_the_defect_or_described_below,_by_their_numbers_in_this_cell,_xyz_in_Å": "the vacant site: 0.00 0.00 0.00; O 134: -0.87 -1.33 -1.46; In 29: 1.13 1.97 0.28; In 21: 0.86 -0.37 -2.10; O 107: -0.23 1.56 1.79; In 35: -0.85 -0.44 2.30; O 171: -2.52 0.31 1.07; O 104: -0.46 -2.30 1.49; O 161: 1.62 1.62 -1.68; In 14: -2.80 -0.77 -0.75; O 178: 2.52 -1.23 -1.11; O 131: 2.70 1.04 1.27; O 114: -0.57 3.07 -0.62; In 31: -2.07 2.30 0.77; In 11: 3.35 -0.86 0.77; O 177: -0.24 0.97 -3.43; O 167: -3.02 0.97 -1.70; Ga 68: -0.87 -3.12 -1.88; Ga 69: 1.11 -3.00 2.16; O 124: 2.41 -1.71 2.55", "about_this_form": ["The film doesn't go back once this defect is undone, so its changes include a lasting rearrangement."], "atoms": [{"line": "O 1s of atom 134", "is": "the most changed O within 4 Å", "neighbours_(and_how_many_O_each_metal_has)": "Ga at 1.84 Å (4 O), In at 2.08 Å (5 O), In at 2.13 Å (5 O)", "from_the_defect_Å": 2.16, "in_the_perfect_film": "Ga at 1.79 Å (4 O), In at 2.08 Å (5 O), In at 2.12 Å (6 O)", "moved_from_there_Å": 0.62, "initial-state_shift_in_r²SCAN_eV": 0.71, "of_which_the_change_from_the_perfect_film_eV": 0.77, "shift_with_the_hole_eV": {"r²SCAN": 0.82, "LAK": 0.84, "HSE06": 0.86}}, {"line": "In 3d of atom 14", "is": "the most changed metal within 4 Å", "neighbours": "O at 2.00, 2.01, 2.13, 2.14 and 2.55 Å; nearest metal Ga at 3.24 Å", "from_the_defect_Å": 3.0, "in_the_perfect_film": "O at 2.05, 2.08, 2.08, 2.15 and 2.23 Å; nearest metal In at 3.13 Å", "moved_from_there_Å": 0.76, "initial-state_shift_in_r²SCAN_eV": 0.38, "of_which_the_change_from_the_perfect_film_eV": 0.64, "shift_with_the_hole_eV": {"r²SCAN": 0.34, "LAK": 0.34, "HSE06": 0.38}}], "other_atoms_within_4_Å": {"columns": "the atom (and its neighbours), its distance from the defect in Å, its initial-state shift in r²SCAN, and the change in that from the perfect film, in eV", "rows": ["In 29 (5 O, was 6 O) 2.29 0.00 0.59", "In 21 (5 O, was 6 O) 2.30 0.32 0.29", "O 107 (In4) 2.38 0.73 0.55", "In 35 (5 O, was 6 O) 2.49 -0.23 0.01", "O 171 (In4) 2.75 -0.01 0.26", "O 104 (In2Ga) 2.78 -0.12 0.12", "O 161 (In4) 2.85 0.46 0.58", "O 178 (In3, was In4) 3.02 0.00 -0.60", "O 131 (In3) 3.16 -0.36 -0.14", "O 114 (In4) 3.18 0.24 0.20", "In 31 (5 O) 3.19 0.21 0.12", "In 11 (5 O) 3.54 0.11 -0.30", "O 177 (In4) 3.57 0.32 0.18", "O 167 (In3) 3.60 0.18 0.46", "Ga 68 (4 O) 3.74 0.18 0.38", "Ga 69 (4 O) 3.86 -0.20 -0.11", "O 124 (In3Ga) 3.91 0.14 -0.15"]}, "initial-state_shifts_in_r²SCAN_of_the_cell's_107_O": {"mean_change_from_the_perfect_film_of_the_11_within_4_Å_eV": 0.2, "greatest_eV": {"here": 0.81, "at_the_same_sites_in_the_perfect_film": 0.83}, "number_over_+0.8_eV": {"here": 1, "at_the_same_sites_in_the_perfect_film": 1}}, "rough_addition_to_the_shifts_beside_the_defect_if_it_were_alone,_with_no_background_or_free_carriers,_as_a_point_charge_in_the_film's_calculated_static_permittivity_eV": 0.34, "mean_seconds_for_one_hole_on_16_vCPUs,_with_the_last_two_starting_from_r²SCAN's_orbitals": {"the start in PBEsol": 218, "r²SCAN": 369, "LAK": 541, "HSE06": 2150}, "run_times": ["r²SCAN ground state, with core levels and field gradients, in VASP, 2 runs (179 to 180 atoms): 739 to 822 s each on 16 vCPUs (AMD EPYC).", "single points with a core hole in r²SCAN, then LAK, then HSE06, in VASP, 2 runs (179 atoms): 3,128 to 3,431 s each on 16 vCPUs (AMD EPYC).", "LAK ground state, with core levels and field gradients, in VASP (179 atoms): 961 s on 16 vCPUs (AMD EPYC).", "HSE06 ground state, with core levels and field gradients, in VASP (179 atoms): 2,781 s on 16 vCPUs (AMD EPYC)."]}